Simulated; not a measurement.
{"formula": "LaRu2Ga3", "space_group": "P6/mmm", "property": "relaxed structure and formation energy", "method": {"name": "r²SCAN", "program": "dft", "known_error": "On alloys and other crystals with few anions or none in our tests, it missed measured formation enthalpies by 0.05 eV per atom and volumes by 1.5% on average. Its competing phases and elements may have used any of our builds. Put on one zero, their energies agreed within 0.13 meV per atom in nine of ten, but about one magnetic run in fifty ended in another state."}, "notes": ["A learned potential took the relaxation's first steps, and DFT finished it. No distortion of lower symmetry was looked for, except any that an order of spins or orbitals brings, so the crystal may be unstable against one.", "The hull is built from a list of measured and predicted phases of these elements, in the same method. Most of those were relaxed by a learned potential and then loosely by DFT, which in a few left the potential's cell as it was.", "In our tests the cohesive energies of 22 transition metals missed by 0.4 eV per atom on average, and a compound carries its elements' errors in proportion.", "The states at the Fermi level are averaged over about 0.1 eV.", "The formation energy is relative to double hcp La, hcp Ru and α-Ga."], "caution": "Some of these results are doubtful; see the notes after them.", "values": {"formation_energy_eV_per_atom": -0.459, "energy_above_hull_meV_per_atom": 81, "cohesive_energy_eV_per_atom": 4.63, "band_gap_eV": 0.0, "states_at_fermi_level_per_eV_per_atom": 0.81, "unenhanced_sommerfeld_coefficient_mJ_per_K2_per_mol_of_atoms": 1.91, "density_g_per_cm3": 8.52, "volume_Å3_per_atom": 17.88, "magnetic_order": "antiferromagnetic", "kind_of_order_is_decided_in_this_method": false, "net_moment_μB_per_formula_unit": 0.0, "dimensions_of_bonding": 3, "is_polar": false, "nearest_neighbours_Å": {"Ru–Ga": 2.58, "La–Ru": 3.19}, "neighbours": {"La": "6 Ru at 3.19 Å, 12 Ga at 3.43 Å and 2 La at 4.07 Å", "Ru": "6 Ga at 2.58 Å, 3 La at 3.19 Å and 3 Ru at 3.19 Å", "Ga": "4 Ru at 2.58 Å, 4 Ga at 2.76 Å and 4 La at 3.43 Å [distorted icosahedron]"}, "lowest_mixture_of_other_formulas": [{"formula": "LaRuGa2", "space_group": "Pnma", "share_of_atoms": 0.667, "formation_energy_eV_per_atom": -0.643, "structure_is_from": "OQMD"}, {"formula": "RuGa2", "space_group": "Fddd", "share_of_atoms": 0.25, "formation_energy_eV_per_atom": -0.439, "structure_is_from": "the Materials Project"}, {"formula": "Ru", "share_of_atoms": 0.083}], "energy_above_that_mixture_meV_per_atom": 80}, "structure": {"cell": {"a": 5.519, "c": 4.066}, "sites": [["La", "1a", 0, 0, 0], ["Ru", "2c", "1/3", "2/3", 0], ["Ga", "3g", 0.5, 0, 0.5]], "relaxed_in": "r²SCAN", "before_relaxation": {"source": "a calculated one from the Alexandria database", "space_group": "P6/mmm", "cell": {"a": 5.559, "c": 4.096}, "sites": [["La", "1a", 0, 0, 0], ["Ru", "2c", "1/3", "2/3", 0], ["Ga", "3g", 0.5, 0, 0.5]]}}, "notes_on_the_results": {"notes": ["The crystal lies 81 meV per atom above another structure of this formula, one from Alexandria in space group Cmcm. That structure has a formation energy of −0.540 eV per atom and 18.3 Å³ per atom, and is listed with 12 atoms in its primitive cell. On its own mesh of k-points, that structure's gap is zero in r²SCAN.", "The magnetic order is undecided, since the lowest states are too close to rank with confidence. DFT often gives a metal weak moments that the real one lacks, so this one's may not be real."]}, "run_times": {"relaxation_and_ground_state": ["The learned potential PET-MAD, first guess at the structure, which DFT may not use (6 atoms): 13 s on 4 vCPUs (AMD EPYC).", "r²SCAN single point, 14 runs: from 10 s (6 atoms, 96 k-points, spin-polarised) to 33 s (6 atoms, 972 k-points, spin-polarised) on 4 vCPUs (Intel Xeon), summing to 4.0 min.", "r²SCAN single point, 7 runs (spin-polarised): from 8 s (12 atoms, 216 k-points, light settings) to 57 s (24 atoms, 243 k-points) on 16 vCPUs (Intel Xeon), summing to 2.2 min.", "r²SCAN relaxation, 4 runs: from 11 s (6 atoms, 972 k-points, 4 steps) to 32 s (12 atoms, 486 k-points, spin-polarised, 5 steps) on 16 vCPUs (Intel Xeon), summing to 69 s.", "r²SCAN single point with band energies (24 atoms, 243 k-points, bands at 57 k-points, spin-polarised): 97 s on 16 vCPUs (Intel Xeon).", "Together these used 96 vCPU-minutes."]}}